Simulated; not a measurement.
{"formula": "Ba2NbN3", "space_group": "Cmce", "property": "band gap under pressure", "method": {"name": "r²SCAN, from cells of slightly less and more volume with the shape and atoms relaxed, at 0 K", "program": "dft", "known_error": "In our tests of r²SCAN on nine mostly stiff crystals without moments, the gap's dE/d ln V was on average 1.0 eV from the measured one and its dE/dP 7 meV per GPa, though a soft crystal's error per GPa can be many times that."}, "notes": ["The remaining notes are on the crystal's structure and ground state.", "The gap in r²SCAN is typically 20 to 30% too narrow, by our tests."], "caution": "Some of these results are doubtful; see the notes after them.", "values": {"gap_slope_with_pressure_meV_per_GPa": -4.3, "gap_slope_with_log_volume_eV": 0.3, "least_direct_gap_slope_with_log_volume_eV": 0.43, "hydrostatic_bulk_modulus_GPa": 68.6}, "structure": {"cell": {"a": 6.17, "b": 11.899, "c": 13.262}, "sites": [["Ba", "8f", 0, 0.0532, 0.142], ["Ba", "8f", 0, 0.1346, 0.5781], ["Nb", "8f", 0, 0.2486, 0.3356], ["N", "8e", 0.25, 0.2889, 0.25], ["N", "8f", 0, 0.0914, 0.3686], ["N", "8f", 0, 0.1587, 0.953]], "relaxed_in": "r²SCAN", "starting_structure": "a guess, made by putting other elements into another crystal's structure, and relaxing or resizing it with learned potentials"}, "ground_state": {"method": "r²SCAN", "program": "dft", "energy_above_hull_meV_per_atom": 6, "band_gap_eV": 2.29, "magnetic_order": "none"}, "notes_on_the_results": {"notes": ["With 2% less and more volume (steps of 0.02 in ln V), and the shape and atoms relaxed, the pressure changes by +1.43 and −1.32 GPa, which is a bulk modulus of 68.6 GPa. Each 1% of volume changes a by 0.39%, b by 0.30% and c by 0.31%.", "The r²SCAN gap changes by −10 meV when squeezed and by +2 meV when stretched, so dE/d ln V is 0.30 eV and dE/dP is −4.3 meV per GPa. The two sides differ, so that slope is rough.", "The least direct gap changes by −10 meV when squeezed and by +8 meV when stretched, so its dE/d ln V is 0.43 eV and its dE/dP is −6.3 meV per GPa.", "A small strain leads to a lower energy, so the structure may be unstable, and these results are for it with its symmetry kept.", "A slope of under 1 eV in the volume is within the method's error, so even its sign is unsure.", "The remaining notes are on the crystal's structure and ground state.", "The crystal lies 6 meV per atom above another structure of this formula, one from the Materials Project in space group C2/c."]}, "run_times": {"this_property": ["r²SCAN relaxation in a fixed cell, 6 runs (24 atoms, 108 k-points): from 14 s (4 steps) to 43 s (3 steps) on 16 vCPUs, summing to 2.5 min.", "r²SCAN single point with band energies, 3 runs (24 atoms, 24 k-points, bands at 23 k-points): 12 to 19 s each on 16 vCPUs (Intel Xeon), summing to 43 s.", "Together these used 51 vCPU-minutes."]}}